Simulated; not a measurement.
{"formula": "Bi3NbO7", "space_group": "C222_1", "property": "surface energy and band edges", "of": {"face": "(1 1 0)", "termination": "half a plane of O, with Bi at 0.76 Å, Bi at 1.19 Å, half a plane of O at 1.75 Å and O at 2.04 Å beneath it as cut"}, "method": {"name": "r²SCAN on a slab, with HSE06 for the band edges that are marked so", "program": "dft", "known_error": "In our tests on ten faces, ionisation energies were on average 0.4 eV off in HSE06 and 0.8 in r²SCAN, and up to 1.1 and 1.7 too low (MgO), and seven faces' affinities 0.3 and 0.4 eV off on average, and up to 0.9 and 1.2; the surface energy is untested."}, "notes": ["The cut isn't flat, but goes round some atoms.", "The slab is bare and stoichiometric. A learned potential (PET-OMat) chose its cut and starting positions, from which r²SCAN relaxed it, with its middle held. A reconstruction may have been missed.", "The remaining notes are on the crystal's structure and ground state.", "With spin–orbit coupling a gap in r²SCAN is usually too narrow, so it needn't be nearer the real one than the gap without."], "caution": "Some of these results are doubtful; see the notes after them.", "structure": {"cell": {"a": 7.881, "b": 10.914, "c": 7.612}, "sites": [["Bi", "4a", 0.049, 0, 0], ["Bi", "8c", 0.2381, 0.2564, 0.7586], ["Nb", "4a", 0.5067, 0, 0], ["O", "4b", 0, 0.1354, 0.25], ["O", "4b", 0, 0.5543, 0.25], ["O", "4b", 0, 0.8622, 0.25], ["O", "8c", 0.1601, 0.3701, 0.0537], ["O", "8c", 0.2039, 0.3849, 0.4616]], "relaxed_in": "r²SCAN", "starting_structure": "a calculated one from the Alexandria database", "slab": {"atoms": 66, "thickness_A": 19.2, "surface_cell": {"a": 6.73, "b": 7.61, "gamma": 90.0}}}, "values": {"surface_energy_J_per_m2": 0.49, "ionisation_energy_eV": 5.12, "electron_affinity_eV": 2.78, "ionisation_energy_hse06_eV": 5.53, "electron_affinity_hse06_eV": 2.48, "gap_at_face_eV": 2.34, "tensile_surface_stress_averaged_over_directions_N_per_m": -0.2, "outer_atoms_move_out_from_slab_middle_A": {"O": -0.35}}, "ground_state": {"method": "r²SCAN", "program": "dft", "energy_above_hull_meV_per_atom": 17, "magnetic_order": "none"}, "notes_on_the_results": {"notes": ["The surface stress isn't converged with thickness: a thinner slab gives 0.6 N/m.", "The cut breaks 19.5 Bi–O (2.28 to 2.67 Å) bonds per nm², besides 3.9 Bi–O (2.79 Å) contacts, for the two new faces together.", "The values leave out spin–orbit coupling, which takes the crystal's gap from 2.34 to 2.19 eV, and can move both band edges.", "Another cut of this face, which the learned potential puts about as low or lower, wasn't calculated to the end or failed a check.", "The remaining notes are on the crystal's structure and ground state.", "The crystal lies 17 meV per atom above another structure of this formula, one built by analogy with a form of Sm₃NbO₇, in space group P-1.", "Without spin–orbit coupling, a wide gap in r²SCAN of an oxide of Bi is typically within about 10% of the measured edge of absorption."]}, "run_times": {"this_property": ["The learned potential PET-OMat, first guess at the structure, which DFT may not use (22 atoms): 9 s on 4 vCPUs (Intel Xeon).", "The learned potential PET-OMat, screening and relaxations of candidate slabs, 4 runs: from 93 s (at most 128 atoms, 1 face) to 10 min (at most 128 atoms, 13 faces) on 16 vCPUs, summing to 18 min.", "r²SCAN single point, 9 runs (9 k-points, cell with vacuum): from 13 s (44 atoms) to 48 s (66 atoms) on 16 vCPUs (AMD EPYC), summing to 4.5 min.", "r²SCAN single point, 6 runs: from 19 s (22 atoms, 36 k-points) to 36 s (44 atoms, 4 k-points, cell with vacuum) on 4 vCPUs (AMD EPYC), summing to 2.8 min.", "r²SCAN relaxation in a fixed cell, 7 runs (9 k-points, cell with vacuum): from 28 s (44 atoms, 7 steps) to 94 s (66 atoms, 9 steps) on 16 vCPUs (AMD EPYC), summing to 6.2 min.", "r²SCAN single point with band energies, 3 runs (66 atoms, 9 k-points, cell with vacuum): from 46 s (bands at 16 k-points) to 79 s (bands at 20 k-points) on 16 vCPUs (AMD EPYC), summing to 3.3 min.", "r²SCAN single point with band energies, 2 runs (22 atoms, bands at 1 k-point): 16 s (3×3×3 k-mesh) and 20 s (45 k-points) on 4 vCPUs (AMD EPYC).", "HSE06 single point with band energies (22 atoms, 45 k-points, bands at 4 k-points): 62 s on 16 vCPUs (AMD EPYC).", "HSE06 single point, 3 runs (44 atoms, 4 k-points, cell with vacuum): 10 to 13 min each on 16 vCPUs (AMD EPYC), summing to 35 min.", "Together these used 18 vCPU-hours.", "These runs were for 4 cuts of its faces together."]}}